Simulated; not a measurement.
{"formula": "Rb2Cu2TiS4", "space_group": "P4_2/mcm", "property": "point defect", "of": {"defect": "interstitial H"}, "method": {"name": "HSE06 supercell at one k-point, with the atoms held where r²SCAN left them after a search in PBEsol, and corrected for its size", "program": "VASP 6.6.1, with our DFT code for the band gap and the permittivities, and pydefect 0.10.1 for the correction", "known_error": "Hydrogen's levels were 0.09 eV from measured ones on average in eight semiconductors."}, "notes": ["Charges from +1 to −1 were calculated, in a supercell of 72 atoms whose images lie 11.2 Å apart. There, at one mean-value k-point, away from Γ, VASP relaxed eleven defect structures with PBEsol, and then, with r²SCAN, the best at each charge that the defect held. A relaxation stops, often at its first step in the second functional, once it is predicted to gain under 4 meV more in the first or 8 meV in the second, and that gain is counted. One that runs out of steps may have up to 50 meV left. The size correction (after Kumagai and Oba) uses a static permittivity of 7.1 to 8.1 by axis.", "Only its likeliest places were calculated, so a lower one may have been missed. Only the nearest neighbours are listed, so longer bonds may be left out.", "The remaining notes are on the crystal's structure and ground state.", "r²SCAN puts Cu's and Ag's filled d levels too high, so such a compound's gap is typically 0.6 to 1.1 eV too narrow, and can close."], "caution": "Some of these results are doubtful; see the notes after them.", "structure": {"cell": {"a": 5.591, "c": 13.294}, "sites": [["Rb", "4i", 0.2611, 0.2611, 0], ["Cu", "4e", 0, 0.5, 0.25], ["Ti", "2b", 0, 0, 0.25], ["S", "8o", 0.2387, 0.2387, 0.3454]], "relaxed_in": "r²SCAN", "starting_structure": "a measured one from the Crystallography Open Database"}, "values": {"host_band_gap_eV": 2.64, "stable_charges": [1, -1], "transition_levels": [{"charges": "+1/-1", "above_valence_band_eV": 1.71, "below_conduction_band_eV": 0.92}]}, "ground_state": {"method": "r²SCAN", "program": "our DFT code", "energy_above_hull_meV_per_atom": 0, "magnetic_order": "none"}, "notes_on_the_results": {"notes": ["VASP then ran HSE06 on three of the defect's structures and on the perfect cell, with the atoms held. Those are the states that were stable in r²SCAN or might become so, and the hybrid hasn't tested any other charge. The valence-band top is the perfect cell's highest level, moved by r²SCAN's step from its k-point to the true top, and the gap of 2.6 eV is HSE06's by our DFT code.", "As the Fermi level rises through the gap, the defect's charge goes from +1 to −1. (+1/−1) lies 1.71 eV above the valence-band top and 0.92 eV below the conduction-band bottom. It takes more than one electron at once (negative U), and there the charge 0 lies 0.20 eV higher.", "Counting from the valence-band top, the study from r²SCAN's energies, in the same gap, has (+1/−1) at 1.73 eV.", "At a charge of +1, it has 1 S at 1.38 Å. At a charge of −1, it has 1 Ti at 1.75 Å, 2 Cu at 2.06 to 2.31 Å and 1 Rb at 2.48 Å.", "HSE06 often makes so wide a gap too narrow, by a few tenths of an eV or, in the widest, by over 2 eV, so levels may lie further from one edge or both than is given, and one just inside the true gap may be missed."]}, "run_times": {"this_property": ["Our DFT code, r²SCAN single point (18 atoms, 32 k-points): 9 s on 4 vCPUs (AMD EPYC).", "Our DFT code, HSE06 single point with band energies (18 atoms, 32 k-points, bands at 1 k-point): 68 s on 16 vCPUs (Intel Xeon).", "Our DFT code, r²SCAN single point with band energies (18 atoms, 64 k-points, bands at 4 k-points): 28 s on 4 vCPUs (Intel Xeon).", "Our DFT code, r²SCAN DFPT Γ-point phonons, permittivity and Born charges with their ground state (18 atoms, 32 k-points, further k-points of its own for the field's response): 53 s on 16 vCPUs (Intel Xeon).", "pydefect, finite-size charge corrections, 13 runs: 2 to 3 s each on 4 vCPUs (AMD EPYC), summing to 30 s.", "Its runs, timed or not, include those on the perfect crystal, and the semilocal search for the defect's structures."]}}